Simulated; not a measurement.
{"formula": "Ir2ZnB", "space_group": "P6_3/mmc", "property": "electric field gradients and quadrupole couplings", "method": {"name": "r²SCAN", "program": "dft", "known_error": "In our tests on 74 crystals, 83 quadrupole couplings of various elements lay typically 10% from the measured ones, and within 25% four times in five, though small ones can be far off."}, "notes": ["Spin–orbit coupling is left out, which can move the gradients at and beside Ir. In our tests it moved some heavy elements' by next to nothing, and Bi's in Bi₂Se₃ by over half."], "caution": "Some of these results are doubtful; see the notes after them.", "structure": {"cell": {"a": 2.793, "c": 14.513}, "sites": [["Ir", "4f", "1/3", "2/3", 0.1492], ["Zn", "2a", 0, 0, 0], ["B", "2b", 0, 0, 0.25]], "relaxed_in": "r²SCAN", "starting_structure": "a calculated one from the Open Quantum Materials Database"}, "values": {"sites": null}, "ground_state": {"method": "r²SCAN", "program": "dft", "energy_above_hull_meV_per_atom": 23, "magnetic_order": "none"}, "notes_on_the_results": {"notes": ["The gradients are for atoms at rest. Vzz is the tensor's principal value of largest size, in 10²¹ V/m², and η its asymmetry. C_Q is the size of eQVzz/h, for ¹⁹¹Ir, which has spin 3/2 and Q = +816 mb (Stone, IAEA, INDC(NDS)-0833, 2021). None is given as a value, since a gradient at Ir didn't settle.", "The gradient at Ir didn't settle, since its Vzz of about −0.40 changes by 1.05 on a coarser mesh of k-points.", "Vzz at other sites: Zn −5.64, B −0.60.", "At another element's site that isn't called unsure, a coarser mesh of k-points may change the gradient by up to a quarter, or by 0.04 × 10²¹ V/m² where it is small.", "The remaining notes are on the crystal's structure and ground state.", "Another structure of this formula, one from Alexandria in space group Cmcm, lies 17 meV per atom below the crystal."]}, "run_times": {"this_property": ["r²SCAN single point with electric field gradients (8 atoms, 5,046 k-points, 800 eV cutoff): 44 s on 16 vCPUs (AMD EPYC).", "r²SCAN single point with electric field gradients (8 atoms, 2,645 k-points, 800 eV cutoff): 74 s on 4 vCPUs (AMD EPYC).", "Together these used 17 vCPU-minutes."]}}